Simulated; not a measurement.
{"material": "amorphous B₇₈H₂₂ at 1.967 g/cm³", "family": "covalent amorphous films", "design": {"base": "B", "second": "H", "second_percent": 22, "third": null, "third_percent": 0, "fourth": null, "fourth_percent": 0, "packing": 90}, "nominal_atomic_percent": {"B": 78.0, "H": 22.0}, "method": "Learned potentials (NEPs) cooled 6 melts of about 118 atoms (starting temperature 2000 to 2400 K) at 4.5 to 19 K/ps, at the design's density. Of several coolings of each, the amorphous one of lowest energy was annealed by the learned potential PET-MAD. The amorphous ones were 6 from NEP89. r²SCAN+rVV10 then relaxed each glass's atoms at 0 K. Springs hindered gas molecules from forming while it was hot, and where there is Si they also hinder any O from bonding to C or H. The density is an input. So fast a quench leaves far more dangling bonds than a real film has, and the composition may really crystallise or unmix. VASP then calculated the cells in r²SCAN+rVV10 at one k-point, without spin. A cell counts as relaxed if no force is over 0.15 eV/Å. A learned potential proposes how the ions follow a strain or a field, and directions in which it slides are pinned. That can leave one cell's modulus a fifth too high. The moduli are Voigt's averages, an upper bound. Neighbours are counted within 0.4 Å of the sum of their covalent radii but not across four-membered rings, and their means are over the atoms other than hydrogen. The mean bond length averages each kind of bond's median, and leaves out bonds to hydrogen. The formation energy is from the elements' crystals and molecules, whose runs had their own cutoff and k-meshes, with no correction. The electrons' responses are plain r²SCAN's. The spectrum is of independent electrons on a finer mesh, with the empty bands raised by HSE06's shift. The index is at 633 nm, from ε∞ in a finite field, with that spectrum's dispersion. A defect's absorption can pull a cell's index below √ε∞.", "check_against_measurements": {"summary": "Against measurements on deposited films, at their measured densities, this method's mean error, and its root-mean-square error in a change, were: Young's modulus 15% high and 31% (9 cases, and 4 with no value); index 31% high and 76% (10 cases, and 7 with no value); dielectric constant κ 4% low and 23% (13 cases, and 1 with no value). Over amorphous materials of all sorts, they were 1% high and 2% for 50 bond lengths, and 1% high and 13% for 53 coordination numbers. The index did no better than predicting no change. No formation energy or thermal conductivity was compared.", "properties": {"Young's modulus": {"bar": "missed, with an error in a change of 31%, against a bar of 22% and 143% for predicting no change", "least_change_taken_as_resolved": "37%"}, "dielectric constant κ": {"bar": "missed, with an error in a change of 23%, against a bar of 15% and 40% for predicting no change", "least_change_taken_as_resolved": "27%"}, "mean bond length": {"bar": "missed, with an error in a change of 2.7% among films, against a bar of 2% and 22% for predicting no change", "least_change_taken_as_resolved": "4%"}, "mean coordination number": {"bar": "missed, with an error in a change of 13% (15% among films), against a bar of 10% and 69% for predicting no change", "least_change_taken_as_resolved": "17%"}}, "failed": {"refractive index": "an error in a change of 76%, against a bar of 3.5% and 18% for predicting no change"}}, "caution": "Some of these results are doubtful; see the notes after them.", "density_g_per_cm3": {"mean": 1.967, "standard_error": 0.0, "cells": 6}, "youngs_modulus_gpa": {"mean": 229.568, "standard_error": 7.52, "cells": 5}, "mean_coordination": {"mean": 6.087, "standard_error": 0.03, "cells": 6}, "mean_bond_length_angstrom": {"mean": 1.783, "standard_error": 0.003, "cells": 6}, "formation_energy_ev_per_atom": {"mean": 0.108, "standard_error": 0.009, "cells": 6}, "pressure_gpa": {"mean": 1.766, "standard_error": 1.306, "cells": 6}, "reuss_lower_bound_on_youngs_modulus_gpa": 208.558, "neighbours": {"B": {"B": {"number": 5.764, "median_distance_angstrom": 1.783}, "H": {"number": 0.322, "median_distance_angstrom": 1.189}}, "H": {"B": {"number": 1.141, "median_distance_angstrom": 1.189}}}, "notes_on_the_results": {"known_limit": "A later test found that the cells of amorphous B₇₈H₂₂ at 1.967 g/cm³ (a packing of 90) have partly unmixed. On average, B is 96% of the atoms in a cell's richer half and 58% in the other, where a random mix would give about 85% and 71%. The means over the cells may therefore depend on their size, and needn't be a uniform film's. ", "remarks": ["Cell 1 gave no response to a field. Its ε∞ was very uneven or far too large, as a level in the gap can make it, and is left out.", "Cell 2 gave no response to a field. The electrons didn't reach self-consistency.", "Cell 2 gave no elastic constants. The learned potential, which proposes the ions' moves, kept sliding into other minima.", "Cell 4 gave no response to a field. Its ε∞ was very uneven or far too large, as a level in the gap can make it, and is left out.", "HSE06's highest filled and lowest empty levels at Γ, which may be a defect's, lie 1.06, 1.47, 1.01, 0.85 eV apart in the cells. It puts the six levels on each side of the gap 0.60 eV further apart, on average, than r²SCAN does."]}, "run_times": ["melt and quenches on learned NEPs in LAMMPS, and an anneal on PET-MAD-S 1.6, 6 runs (118 atoms): 4,134 to 8,764 s each on 4 vCPUs (AMD EPYC, Intel Xeon).", "r²SCAN+rVV10 relaxation in VASP, 6 runs (118 atoms): 275 to 1,122 s each on 16 vCPUs (AMD EPYC).", "r²SCAN response to a field in VASP, 3 runs (118 atoms): 437 to 630 s each on 16 vCPUs (AMD EPYC, Intel Xeon).", "r²SCAN+rVV10 force constants in VASP, 2 runs (118 atoms): 513 to 541 s each on 16 vCPUs (AMD EPYC, Intel Xeon).", "r²SCAN+rVV10 elastic constants in VASP, 5 runs (118 atoms): 438 to 604 s each on 16 vCPUs (AMD EPYC, Intel Xeon).", "HSE06 levels in VASP, 4 runs (118 atoms): 40 to 62 s each on 16 vCPUs (AMD EPYC, Intel Xeon).", "r²SCAN optical spectrum in VASP, 4 runs (118 atoms): 149 to 199 s each on 16 vCPUs (AMD EPYC).", "r²SCAN response to a field in VASP, with no result: 1,600 s on 16 vCPUs (AMD EPYC).", "r²SCAN+rVV10 elastic constants in VASP, with no result: 491 s on 16 vCPUs (AMD EPYC).", "r²SCAN+rVV10 force constants in VASP, with no result: 416 s on 16 vCPUs (AMD EPYC)."]}